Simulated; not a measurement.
{"material": "amorphous Zr₄₈Al₃₁Hf₂₁ oxynitride with 29% N", "nominal_atomic_percent": {"Al": 11.87, "Hf": 8.04, "N": 17.89, "O": 43.81, "Zr": 18.38}, "how_its_cells_were_made": "The learned potential PET-MAD-S 1.6 cooled 6 melts of about 100 atoms (starting temperature 3500 to 4300 K) at 78 to 94 K/ps, with its pressure corrected to DFT's, to 45% of their starting temperature, and then to 300 K in a few ps. VASP, in r²SCAN+rVV10 without spin, then relaxed each glass's atoms and volume at 0 K. Springs kept the hot anions from pairing. So fast a quench leaves more disorder than a real glass has, and the composition may really crystallise or unmix.", "cell": "Number 2 of 6. One cell's values scatter about the glass's.", "atoms_in_the_cell": {"Al": 12, "Hf": 8, "N": 18, "O": 45, "Zr": 19}, "structure": {"method": "A learned potential's quench, last relaxed in r²SCAN+rVV10 by our DFT code.", "cubic_cell_side_angstrom": 10.727, "positions_angstrom": {"Al": [[6.33, 8.75, 10.52], [1.95, 9.49, 0.07], [8.83, 2.45, 9.06], [5.44, 2.55, 9.92], [4.48, 0.03, 4.4], [7.43, 0.5, 10.67], [6.18, 2.7, 3.81], [7.62, 3.06, 6.19], [7.54, 8.98, 2.53], [10.19, 3.97, 4.18], [1.85, 4.78, 6.9], [8.89, 6.42, 3.06]], "Hf": [[10.14, 10.67, 9.91], [3.74, 10.42, 8.74], [8.91, 0.89, 4.32], [0.38, 4.76, 10.16], [1.13, 6.55, 4.75], [5.87, 5.52, 7.96], [9.47, 7.15, 0.28], [7.01, 0.03, 7.66]], "N": [[7.93, 5.41, 1.85], [0.05, 8.63, 10.5], [10.13, 6.41, 8.94], [1.56, 10.73, 9.19], [5.92, 3.3, 5.57], [8.2, 10.02, 9.3], [0.5, 8.39, 4.21], [3.77, 1.81, 8.96], [10.31, 9.04, 7.57], [3.26, 6.94, 4.34], [3.32, 4.06, 6.13], [9.04, 1.38, 0.38], [7.59, 8.96, 6.69], [9.11, 8.06, 2.13], [2.57, 9.46, 7.1], [10.29, 1.42, 8.46], [1.88, 6.62, 6.85], [1.24, 2.97, 0.26]], "O": [[7.9, 9.86, 4.07], [7.73, 6.19, 7.61], [3.98, 5.9, 1.59], [0.07, 5.89, 0.97], [5.47, 4.15, 3.04], [2.42, 5.31, 10.33], [10.13, 3.47, 2.36], [5.44, 3.64, 8.37], [10.37, 5.66, 3.63], [2.15, 8.37, 1.58], [10.08, 6.75, 6.12], [10.18, 10.67, 5.55], [4.36, 6.86, 8.14], [5.79, 1.14, 0.35], [6.07, 8.06, 3.08], [2.41, 1.98, 2.56], [2.68, 8.32, 9.6], [5.59, 5.72, 9.97], [4.87, 9.25, 5.26], [5.46, 6.39, 5.91], [0.93, 10.7, 1.0], [1.89, 1.89, 6.85], [7.83, 1.27, 6.12], [7.59, 7.53, 10.16], [2.64, 4.3, 3.54], [4.98, 7.99, 0.65], [0.73, 4.42, 5.53], [8.31, 3.57, 7.73], [6.63, 3.54, 0.31], [5.42, 1.17, 3.34], [5.59, 9.55, 9.1], [5.12, 0.45, 7.14], [8.2, 7.19, 4.5], [10.06, 0.14, 2.84], [8.85, 3.99, 5.31], [4.19, 3.02, 0.72], [3.52, 10.42, 0.2], [7.04, 9.8, 1.06], [3.57, 1.35, 5.1], [3.77, 10.05, 2.94], [7.83, 2.33, 3.23], [7.13, 1.65, 9.08], [0.84, 4.13, 8.2], [9.29, 3.85, 10.14], [0.15, 2.21, 4.25]], "Zr": [[9.55, 5.19, 7.24], [4.36, 2.39, 6.96], [3.54, 7.82, 6.41], [3.91, 8.02, 2.6], [8.46, 3.3, 1.27], [0.21, 9.07, 2.29], [0.82, 0.05, 7.08], [2.75, 4.07, 1.43], [0.97, 7.85, 8.42], [4.38, 5.01, 4.64], [9.58, 8.66, 5.46], [6.04, 5.2, 1.24], [4.19, 0.95, 1.57], [1.66, 2.12, 9.06], [0.45, 1.72, 1.93], [2.1, 2.66, 4.77], [6.52, 8.01, 5.17], [8.53, 8.15, 8.35], [3.82, 6.75, 10.22]]}}, "density": {"method": "The volume that VASP's r²SCAN+rVV10 gave after the learned potential's quench.", "known_error": "It was 4% from the measured density (root mean square) in 45 oxide glasses and dense films.", "g_per_cm3": 6.0}, "thermal_conductivity": {"method": "Calculated by the harmonic theory of Allen and Feldman, in r²SCAN+rVV10 without spin, by our plane-wave PAW DFT code. That relaxed the cell's atoms again at its volume, to 0.003 eV/Å, and found its force constants by perturbation theory, at 500 eV and Γ. They were interpolated to 4×4×4 wavevectors, with the long-ranged forces of the Born charges. A mode's diffusivity sums its couplings to the others by the heat flux, and we gave that sum's delta function a Gaussian's standard deviation of 1.2 meV, which is four spacings of the lower half of the modes. The modes have Bose–Einstein statistics, and the structure is frozen at every temperature. Anharmonicity, the long free paths of sound waves, any electrons' heat and a film's interfaces are left out.", "known_error": "It usually reads low, and it failed its check on films. For about 55 bulk oxide glasses at room temperature, it gave a median 0.8 of the measured value, and 0.65 to 1.1 for eight in ten. About a quarter of those were measured as diffusivities, which we multiplied by our own heat capacities. For 19 oxide and nitride films the median was 0.8 too, but that range was 0.5 to 1.6, and it predicted the changes between one laboratory's films no better than assuming none. In–Zn and In–Ga–Zn oxides read 0.45 to 0.75, and no oxide of Hf or Zr could be checked. Other temperatures are nearly unchecked, and the cold values can be much lower still, as Si₃N₄'s was at 100 K.", "at_300_k_w_per_m_k": 0.968, "along_x_y_and_z_at_300_k_w_per_m_k": [0.964, 0.963, 0.977], "by_temperature_w_per_m_k": {"100 K": 0.432, "150 K": 0.631, "200 K": 0.78, "250 K": 0.889, "300 K": 0.968, "400 K": 1.07, "500 K": 1.12, "600 K": 1.16}}, "dielectric_response": {"method": "Perturbation theory in r²SCAN+rVV10 by our DFT code, on a shifted 2×2×2 mesh, with the ions' part from the harmonic modes at Γ. One soft mode can dominate that part in a cell.", "known_error": "These weren't themselves checked against measurements. In 356 oxide cells both constants were a median 2% above those of a method in VASP, whose static constant erred by about 25% against measured oxides. That one was 1.6 to 1.8 times too high for five of nine films with much La or Zr, and only 0.4 to 0.6 of the four highest measured constants, those of Nb₂O₅, SrTa₂O₆, LaLuO₃ and a bismuth borate.", "electronic_dielectric_constant": 5.11, "static_dielectric_constant": 22.1, "mean_born_charges_e": {"Al": 3.09, "Hf": 4.8, "N": -3.11, "O": -2.51, "Zr": 4.92}}, "run_times": ["r²SCAN+rVV10 relaxation, perturbation theory with a field and Allen–Feldman sums in our DFT code (102 atoms): 599 s on 16 vCPUs (AMD EPYC)."]}